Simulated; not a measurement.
{"formula": "Ga3Sn5", "space_group": "P4/mmm", "property": "orbital make-up of the electronic states", "method": {"name": "r²SCAN, with Löwdin's projections of the states", "program": "our DFT code", "known_error": "In our tests on 61 crystals, our DFT code and VASP agreed within 0.05 eV on a centre and 1 point on a share nine times in ten, but another choice of orbitals often changes a share by 10 to 60% of itself, and typically moves a centre by 0.1 eV, or by 0.3 for an early metal's d and 0.7 for a metal's p."}, "notes": ["Our DFT code projects the states on free atoms' orbitals, made orthogonal by Löwdin's method, and our own script averages over energy, so counts and shares are approximate.", "A shell's centre is the mean energy of the middle 80% of its filled states, over all its element's atoms, and its marks are the means around their 10% and 90% points. Its count includes its share of the bonds, so a formally empty shell has one too.", "Energies are from the Fermi level, and states are counted down to −17 eV. A shell may have gaps between its marks, so its centre is a mean and needn't be a level. Weight in a distant band can pull a mark far out, and the centre too.", "Densities of states are of both spins, and are converged to about 5%, except beside narrow peaks and in dips. Those at the Fermi level are averaged over about 0.1 eV, so beside a steep edge they take in its tail.", "The rest of the states lies in shells that aren't named, such as most elements' outer s, or in no orbital, as between the atoms.", "These states are calculated without spin–orbit coupling, which would split Sn 5p.", "The remaining notes are on the crystal's structure and ground state.", "r²SCAN puts grey tin, the reference for Sn, about 0.1 eV per atom too far below white tin, the metal (against the real difference in Mehl et al., arXiv:2010.07168). So a metal's formation energy can be about 0.1 eV too high for each Sn atom, as our fit to measured intermetallics also finds, with a wide scatter. That changes its energy above the hull only where elemental Sn is a competing phase."], "caution": "The crystal's structure or ground state is in some doubt; see the notes after the results.", "values": {"filled_shells": {"Ga 4s": {"electrons_per_atom": 1.5, "centre_eV": -5.04, "lower_mark_eV": -9.2, "upper_mark_eV": -1.2}, "Ga 4p": {"electrons_per_atom": 1.7, "centre_eV": -4.01, "lower_mark_eV": -9.4, "upper_mark_eV": -0.6}, "Sn 5s": {"electrons_per_atom": 1.6, "centre_eV": -6.51, "lower_mark_eV": -10.1, "upper_mark_eV": -1.8}, "Sn 5p": {"electrons_per_atom": 2.2, "centre_eV": -3.5, "lower_mark_eV": -8.5, "upper_mark_eV": -0.6}}, "states_at_the_fermi_level_per_eV_per_atom": 0.52, "mean_states_per_eV_per_atom_in_ranges_from_the_fermi_level": {"−1.5 to 0 eV": 0.47, "−0.3 to 0 eV": 0.47, "0 to 0.3 eV": 0.49, "0 to 1.5 eV": 0.48}, "shares_at_the_fermi_level_percent": {"Sn 5p": 52, "Ga 4p": 26, "Sn 5s": 11, "Ga 4s": 9, "the rest": 3}, "states_at_the_fermi_level_per_eV_per_atom_of_its_element": {"Ga 4s": 0.12, "Ga 4p": 0.35, "Sn 5s": 0.091, "Sn 5p": 0.43}}, "structure": {"cell": {"a": 3.9, "c": 12.649}, "sites": [["Ga", "1a", 0, 0, 0], ["Ga", "2h", 0.5, 0.5, 0.3854], ["Sn", "1b", 0, 0, 0.5], ["Sn", "2g", 0, 0, 0.2525], ["Sn", "2h", 0.5, 0.5, 0.1249]], "relaxed_in": "r²SCAN", "starting_structure": "a calculated one from the Alexandria database"}, "ground_state": {"method": "r²SCAN", "program": "our DFT code", "energy_above_hull_meV_per_atom": 228, "magnetic_order": "none"}, "notes_on_the_results": {"notes": ["Within 1.5 eV of the Fermi level the density of states, per eV and atom and averaged over about 0.1 eV, is highest (0.52) at the Fermi level. Within 1.5 eV of the Fermi level it is lowest (0.45) at +1.45 eV.", "The remaining notes are on the crystal's structure and ground state.", "The crystal's relaxation moved far from the starting structure.", "Started from a learned potential's guess instead, DFT relaxes the crystal into another form, with space group P4/mmm and 23.76 Å³ per atom, which is 6 meV per atom lower, and which the energy above the hull doesn't count."]}, "run_times": {"this_property": ["Our DFT code, r²SCAN single point with density of states (8 atoms, 243 k-points, 1,734-point k-mesh for the density of states): 15 s on 16 vCPUs (AMD EPYC)."]}}